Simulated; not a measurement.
{"film": "amorphous Ga–Zn oxide (Ga:Zn = 5:1)", "defect": "a proton", "series": "Protons in whole cells of amorphous In–Ga–Zn oxides, from film to film", "method": "Plane-wave PAW DFT in our DFT code, at the one k-point (¼, ¼, ¼) and at the film's own fixed lattice. r²SCAN found the structures, with the middle of a smooth cutoff at 330 eV in the searches and then at 540 eV. HSE06, DD-PBE0 and HISS are single points at those structures, at 510 eV. DD-PBE0 has 1/ε∞ = 0.309 of exact exchange, by the film's calculated ε∞, and HISS is a double range-separated hybrid. An even number of electrons was relaxed without spin, and then tested for a lower magnetic state in r²SCAN, but not in the hybrids. \"HSE06, relaxed\" has each structure converged again in HSE06. The search alone was at the k-point (½, ½, ½). A site is named by the metals about its O in the perfect film. The proton was relaxed from three starts on every O, and from more on the lower ones, with no anneal of the film. The hydride was relaxed in holes throughout the cell, and again about the lowest. A minimum or a hop wasn't kept if its atoms that move over 0.5 Å are 20 or more, and form a chain across the cell, and so join their own images. A glass can relax for good when it's disturbed. So at low or limiting minima the defect was undone and the film relaxed, and any gain of over 0.05 eV was added back there, and at each minimum that is nearer to that film than to the first. That test can miss a gain, so a low site may still owe some of its depth to one. It can also find a gain that a form hadn't taken, which puts that form too high. At −1, H was also searched throughout the cell as a hydroxyl beside two electrons that metals trap, mostly by drawing two metals together as the O between them made way. That search was at (¼, ¼, ¼), and passed over any form whose undoing left the glass itself lower. Each such form has its own correction for images. It had no hops, so how fast it arises is unknown. Hops between those minima were then tried in rounds, the likeliest to carry the flow first, by nudged elastic bands or from guessed saddles, and each saddle was converged and relaxed down both sides. It gets the lesser of their gains, and lies no lower than either. A converged elastic band also joins its own ends, at its top, and a low one that failed to was run longer, with twice the images. A band can step over a narrow saddle or a gain, or pass through a minimum or a hop that spans the cell, and so may join its ends too low. The search paired only minima whose O lie within 3.5 Å in the perfect film, and tried at most two hops between two O. But the film can shift two O together, so a last stage also allowed pairs whose O lie further apart, and any hop that was guessed to be low. It tried those that were likely to lower the way across, in up to six rounds. The long-range barrier is the top of the lowest way that was found from a site to its own periodic image, over the cell's lowest site, without the zero-point energy. The diffusivity D is that of one defect in equilibrium on the whole periodic network, as the mean of three axes. The search aims at the lowest way in any direction, so D is often that of one channel, which repeats from cell to cell. Rates are from harmonic transition-state theory with quantum modes and no thermal expansion, times Skodje and Truhlar's tunnelling factor for a parabolic barrier. A prefactor is one saddle's rate divided by exp(−barrier/kT), so it includes the zero-point energy, which the barrier leaves out. Every method's rate has r²SCAN's prefactor, in which any other mode within 15 cm⁻¹ of zero counts as 15. The modes are the whole cell's, at the search's settings. A site's share of the time includes its vibrations' free energy, and a rate from the lowest site counts only for that site's share. Only the sites and saddles that matter most were converged at 540 eV, and have their own hybrids and modes. The rest keep the search's energies, moved as those moved on average, though a hybrid can reorder them by a few tenths of an eV. A linear fit of ours, of the hybrids' energies to interatomic distances, then picked any further minima of charge +1 that a hybrid might put under the lowest, and up to three of those were converged too. One was passed over if it lay in another relaxed film, or if its own or a neighbour's undoing showed a gain in r²SCAN, or by that fit one of over half its depth in a hybrid. No value is the fit's. It also picked saddles to converge, where their assumed heights made a hybrid's way across seem too low or too high. A step's free energy is never taken as lower than that of either end. Where unconverged minima more than halved D in that way, the weightiest were converged too. A missed hop would make D too low, and a missed deeper site too high. A real film also has rarer and deeper sites than one cell, and other defects that trap, so fewer defects should move more slowly there. A formation energy has the Fermi level at the same method's conduction edge, with the atoms at rest, counts O from ½O₂ and H from ½H₂, and has Kumagai and Oba's correction for a charge's images, as the mean over the cell's converged structures at that charge. The level is the Fermi level at which the lowest forms that were found at the two charges tie, wherever they lie in the cell. It's counted from that edge, so one in the gap is negative. D at the edge is for the Fermi level at the conduction edge, if the proton freely becomes the cell's lowest hydride or, where that was searched, its lowest hydroxyl beside two trapped electrons, which are assumed not to move. It counts H's own three modes in each. A hydride can in fact hop, which may raise it by several decades where the (+1/−1) level is in the gap, while a lower form at −1 would lower it. In, Ga and Zn count as bonded to O within 2.65, 2.35 and 2.5 Å, and to H within 2.45, 2.2 and 2.25. A bond to O is broken or made if it passes that by 0.15 Å on both sides.", "film's_making": "The film is modelled by 8 cubic, periodic and stoichiometric cells of 174 atoms, with no surface and no hydrogen of their own. A learned potential cooled each from a melt, at 10 K/ps from 1,900 to 700 K, at no pressure. r²SCAN relaxed the cells to zero pressure, though a cube keeps a shear stress of about 1 GPa, and aged them: it put a vacancy (neutral, and +2) or a proton at each O, or a hydride beside each metal atom, relaxed, undid that and relaxed again, and kept any form that was over 0.04 eV lower with no O–O or metal–metal bond. A wider search can still find lower ones. A sputtered or ALD film isn't made so, and its structure may differ.", "known_errors": "In six cells of different compositions, r²SCAN's search went on with more starts at every O and about 70% more hops, but within its limits on which minima it pairs. That moved the barrier by at most 0.04 eV (3%), and D at 300 °C by at most 0.4 of a decade. An anneal by a learned potential, of 32 ps at up to 900 K, then led to a deeper site in two, by 0.12 and 0.18 eV (9 and 15% of the barrier, and about a decade in D), or in all six, by up to 0.5, if changes that span the cell count. In 14 cells the lowest site and the two weightiest saddles were converged again in a cell eight times as large, in r²SCAN at the lower cutoff and with no new search. The heights of 27 saddles moved by 0.12 eV (root mean square; 9% of the mean barrier), and by up to 0.3, while 1 didn't converge. None of those cells was of lowered density. Some of a site's depth in a hybrid may be a gain of the film's that r²SCAN lacks. The remaining tests were of single hops in such films. At the full cutoff and with opposite finite differences, 12 hops' r²SCAN prefactors moved by 0.08 of a decade (root mean square; 20%), but the harmonic approximation itself wasn't tested. At the same structures, 31 r²SCAN barriers differed in VASP by 0.05 eV (root mean square; 6%). Against the RPA at the same structures, 36 barriers of defects with H were on average 12% lower in r²SCAN, and 7 to 8% in HSE06 and DD-PBE0, while HISS's scattered by 12%. For 24 of bare vacancies, the root mean square difference was 5% in HSE06 and DD-PBE0, 10% in r²SCAN and 14% in HISS.", "lab_check": "For H⁺ in crystalline In₂O₃, HSE06's diffusivity at 450 °C was 6 times the measured one, within our bar of 30 times, but its activation energy was 44% (0.21 eV) too high, which misses our bar of 25%. In amorphous InGaZnO₄, HSE06's diffusivity (a geometric mean of eight cells) was off from four measured ones by a factor of 12 (from the logarithms' root mean square), within the bar of 30, being about 12 times too low at 100 °C and 19 times too high at 400. Its activation energy was 54% (0.44 eV) over the slope through those four, which misses the bar of 25%, and the other methods' were 46 to 68% over. The search was widened after the first comparison, in which HSE06 had a factor of 14 and 61%. The four are from one study, by way of a later paper's figure, of films rich in H whose ratio we took to be 1:1:1, and don't lie on one line: deuterium's slope up to 200 °C is 0.89 eV, and H's from 300 °C is 1.29. In crystalline ZnO, where we set no bar as measured slopes disagree, HSE06's diffusivity at 300 °C was about 85 times two measured ones, which traps may lower. Models of films' anneals and transistors' drift that were built on like calculations have missed their tests against measurements.", "cell": {"name": "cell 4", "atoms": "Ga60 Zn12 O102", "side_Å": 12.78, "film's_density_g/cm³": 5.2, "defects_per_cm³": "5e+20"}, "search": "456 relaxations and 363 tried hops (3 of them in the last stage) gave 336 minima and 285 saddles that were kept. Of those, 5 sites and 14 tops were converged at 540 eV and kept, which in r²SCAN at 300 °C have 99% of the defect's time and 78% of the resistance. The main ones are given.", "lowest_sites": [{"site": "O 160 (Ga3)", "hydrogen": [{"nearest_O_Å": 1.026, "next_O_Å": 1.5, "between_those_O_Å": 2.52, "nearest_O's_metals": "Ga at 1.86 Å (4 O), Ga at 1.97 Å (5 O)", "Bader_charge_e": 0.65}], "film's_change": {"furthest_move": "Ga by 1.17 Å", "move_over_0.5_Å": "2 Ga", "bonds_broken": "2 Ga–O", "bonds_made": "2 Ga–O and 1 Zn–O"}, "over_the_lowest_eV": {"r²SCAN": 0.0, "HSE06": 0.0, "DD-PBE0": 0.0, "HISS": 0.0, "HSE06, relaxed": 0.0}, "share_of_the_defect's_time_in_r²SCAN": {"100 °C": "99%", "400 °C": "84%"}}, {"site": "O 134 (Ga2)", "hydrogen": [{"nearest_O_Å": 0.971, "next_O_Å": 2.05, "between_those_O_Å": 2.97, "nearest_O's_metals": "Ga at 1.91 Å (5 O), Ga at 1.91 Å (6 O)", "Bader_charge_e": 0.59}], "film's_change": {"furthest_move": "O by 0.74 Å", "move_over_0.5_Å": "1 O", "bonds_made": "2 Ga–O"}, "over_the_lowest_eV": {"r²SCAN": 0.14, "HSE06": 0.19, "DD-PBE0": 0.21, "HISS": 0.25, "HSE06, relaxed": 0.19}, "share_of_the_defect's_time_in_r²SCAN": {"100 °C": "0%", "400 °C": "2%"}}], "lowest_way_across_in_r²SCAN": {"steps": 34, "sites": "O 114 (Ga3Zn), O 127 (Ga2Zn), O 96 (Ga3), O 102 (Ga2Zn), O 119 (Ga2Zn), O 151 (Ga3), O 141 (Ga3), O 147 (Ga3), O 137 (Ga3), O 138 (Ga2Zn), O 106 (GaZn2), O 129 (Ga2Zn), O 114 (Ga3Zn)"}, "limiting_steps": [{"step": "the film rearranges about the defect", "top": "a saddle", "sites": ["Ga3"], "H_moves_Å": 0.06, "film's_change": {"furthest_move": "Ga by 1.03 Å", "move_over_0.5_Å": "1 Ga", "bonds_broken": "2 Ga–O", "bonds_made": "2 Ga–O"}, "hydrogen": [{"nearest_O_Å": 0.992, "next_O_Å": 1.72, "between_those_O_Å": 2.65, "nearest_O's_metals": "Ga at 1.88 Å (4 O), Ga at 1.95 Å (4 O)", "Bader_charge_e": 0.62}], "atoms_within_3.5_Å_of_the_moving_H_xyz": "H 0.00 0.00 0.00; O -0.05 -0.85 -0.51; O 0.52 1.63 0.23; Ga 1.31 1.34 -1.38; Ga 1.05 -2.06 0.55; Ga -1.73 -1.06 -1.32; O 0.94 -1.02 2.04; Ga -1.20 2.18 0.72; O -2.11 1.40 -0.92; O -1.80 0.81 1.88; Ga -0.70 -0.62 2.76; O 2.33 0.00 -2.05; O -3.07 -0.95 -0.06; Zn 2.22 2.21 1.32; O 3.27 0.93 0.25; O -1.74 -0.26 -2.94; O 0.26 2.01 -2.83", "imaginary_wavenumber_cm⁻¹": 61, "over_the_lowest_site_eV": {"r²SCAN": 1.48, "HSE06": 1.53, "DD-PBE0": 1.55, "HISS": 1.59, "HSE06, relaxed": 1.53}, "prefactor_from_r²SCAN's_lowest_site_THz": {"100 °C": 2.2, "200 °C": 2.5, "300 °C": 2.8, "400 °C": 2.9}, "share_of_the_network's_resistance_in_r²SCAN": {"100 °C": "17%", "400 °C": "4%"}}, {"step": "the proton moves to another O", "top": "a saddle", "sites": ["Ga3", "Ga3"], "H_moves_Å": 1.93, "film's_change": {"furthest_move": "Ga by 0.89 Å", "move_over_0.5_Å": "1 Ga", "bonds_broken": "2 Ga–O and 1 Zn–O", "bonds_made": "2 Ga–O"}, "hydrogen": [{"nearest_O_Å": 1.195, "next_O_Å": 1.21, "between_those_O_Å": 2.31, "nearest_O's_metals": "Ga at 1.91 Å (5 O), Ga at 2.00 Å (5 O), Ga at 2.04 Å (5 O)", "Bader_charge_e": 0.61}], "atoms_within_3.5_Å_of_the_moving_H_xyz": "H 0.00 0.00 0.00; O 0.31 0.98 -0.62; O -0.46 -1.12 -0.03; Ga 0.52 -0.58 -1.87; Ga -2.15 -0.39 0.73; Ga 1.89 1.48 0.33; O 2.47 -0.32 0.51; Ga -1.47 1.97 -0.75; O -1.98 1.54 1.03; O -1.19 -0.32 2.45; O -2.53 0.32 -1.05; Ga 0.17 -2.68 0.72; O 0.85 1.86 2.05; Ga -0.92 1.59 2.59; O -0.04 -2.16 -2.60; O 2.32 -1.07 -2.24; O 0.23 0.46 -3.39; Ga 2.50 -1.30 2.05", "imaginary_wavenumber_cm⁻¹": 743, "over_the_lowest_site_eV": {"r²SCAN": 1.63, "HSE06": 1.69, "DD-PBE0": 1.72, "HISS": 1.74, "HSE06, relaxed": 1.69}, "prefactor_from_r²SCAN's_lowest_site_THz": {"100 °C": 190.0, "200 °C": 110.0, "300 °C": 82.0, "400 °C": 67.0}, "share_of_the_network's_resistance_in_r²SCAN": {"100 °C": "16%", "400 °C": "7%"}, "sets_the_barrier_in": ["HISS"]}, {"step": "the proton moves to another O", "top": "a saddle", "sites": ["GaZn2", "Ga2Zn"], "H_moves_Å": 2.47, "film's_change": {"furthest_move": "Ga by 0.32 Å", "bonds_broken": "1 Ga–O"}, "hydrogen": [{"nearest_O_Å": 1.184, "next_O_Å": 1.29, "between_those_O_Å": 2.4, "nearest_O's_metals": "Zn at 1.91 Å (4 O), Zn at 2.03 Å (4 O), Ga at 2.11 Å (6 O)", "Bader_charge_e": 0.6}], "atoms_within_3.5_Å_of_the_moving_H_xyz": "H 0.00 0.00 0.00; O -0.56 -0.92 -0.50; O 0.96 0.50 0.69; Ga 0.80 -1.50 1.00; Zn -1.06 0.33 -1.87; Ga 2.46 0.53 -0.34; O -0.28 -0.97 2.47; O 2.31 -1.32 -0.70; O -1.80 1.92 -0.91; O -1.01 2.05 1.73; Ga -0.33 0.82 2.92; Zn -2.08 -2.07 -1.17; Ga -2.67 1.77 0.86; O -0.17 1.58 -3.01; O -3.39 0.10 0.34; Ga 0.12 3.29 0.90; O 0.56 -3.33 0.58; O 2.47 1.49 -1.95", "imaginary_wavenumber_cm⁻¹": 947, "over_the_lowest_site_eV": {"r²SCAN": 1.64, "HSE06": 1.67, "DD-PBE0": 1.7, "HISS": 1.74, "HSE06, relaxed": 1.67}, "prefactor_from_r²SCAN's_lowest_site_THz": {"100 °C": 250.0, "200 °C": 110.0, "300 °C": 71.0, "400 °C": 53.0}, "share_of_the_network's_resistance_in_r²SCAN": {"100 °C": "16%", "400 °C": "11%"}, "sets_the_barrier_in": ["DD-PBE0"]}, {"step": "the proton moves to another O", "top": "a saddle", "sites": ["Ga3", "Ga2Zn"], "H_moves_Å": 3.4, "film's_change": {"furthest_move": "O by 0.92 Å", "move_over_0.5_Å": "1 O", "bonds_made": "1 Ga–O"}, "hydrogen": [{"nearest_O_Å": 1.238, "next_O_Å": 1.26, "between_those_O_Å": 2.37, "nearest_O's_metals": "Ga at 1.89 Å (5 O), Zn at 2.01 Å (4 O), Ga at 2.06 Å (4 O)", "Bader_charge_e": 0.6}], "atoms_within_3.5_Å_of_the_moving_H_xyz": "H 0.00 0.00 0.00; O 0.57 -0.53 0.96; O 0.17 0.37 -1.19; Ga 1.74 -0.56 -0.73; Ga 1.11 0.74 2.25; O 1.03 -2.07 -1.46; Ga -0.46 -1.37 -2.35; O 0.04 2.36 1.71; Zn 0.22 -2.36 1.74; O -1.28 -2.69 0.39; Ga -0.89 1.59 -2.39; Ga -1.46 2.66 0.73; O -1.73 2.51 -1.07; O -1.72 -0.05 -2.74; O 2.58 1.47 1.43; O 3.44 -0.10 -0.48", "imaginary_wavenumber_cm⁻¹": 1262, "over_the_lowest_site_eV": {"r²SCAN": 1.58, "HSE06": 1.67, "DD-PBE0": 1.75, "HISS": 1.91, "HSE06, relaxed": 1.66}, "prefactor_from_r²SCAN's_lowest_site_THz": {"100 °C": 490.0, "200 °C": 150.0, "300 °C": 81.0, "400 °C": 56.0}, "share_of_the_network's_resistance_in_r²SCAN": {"100 °C": "6%", "400 °C": "14%"}, "sets_the_barrier_in": ["HSE06, relaxed"]}, {"step": "the proton moves to another O", "top": "a saddle", "sites": ["Ga2Zn", "Ga3Zn"], "H_moves_Å": 1.14, "film's_change": {"furthest_move": "Zn by 0.29 Å", "bonds_made": "1 Zn–O"}, "hydrogen": [{"nearest_O_Å": 1.237, "next_O_Å": 1.24, "between_those_O_Å": 2.44, "nearest_O's_metals": "Ga at 1.85 Å (4 O), Ga at 1.87 Å (4 O)", "Bader_charge_e": 0.63}], "atoms_within_3.5_Å_of_the_moving_H_xyz": "H 0.00 0.00 0.00; O -0.64 -0.39 0.98; O 0.32 0.66 -1.01; Ga -1.68 1.13 0.68; Zn 2.16 -0.01 -1.37; O 2.51 0.06 0.69; Ga -1.02 0.44 -2.44; O -2.38 0.87 -0.98; Ga 0.74 2.56 -0.74; Ga -0.12 -1.51 2.37; O -0.69 2.74 0.41; O 2.41 -1.89 -1.04; Ga 2.71 -1.79 0.76; O 1.38 -2.51 1.85; O 0.25 1.92 2.87", "imaginary_wavenumber_cm⁻¹": 1031, "over_the_lowest_site_eV": {"r²SCAN": 1.56, "HSE06": 1.67, "DD-PBE0": 1.72, "HISS": 1.76, "HSE06, relaxed": 1.66}, "prefactor_from_r²SCAN's_lowest_site_THz": {"100 °C": 240.0, "200 °C": 110.0, "300 °C": 66.0, "400 °C": 49.0}, "share_of_the_network's_resistance_in_r²SCAN": {"100 °C": "1%", "400 °C": "2%"}, "sets_the_barrier_in": ["r²SCAN", "HSE06"]}], "long-range_barrier_eV": {"r²SCAN": 1.56, "HSE06": 1.67, "DD-PBE0": 1.7, "HISS": 1.74, "HSE06, relaxed": 1.66}, "its_range_across_methods": {"eV": 0.18, "percent_of_their_mean": 11}, "that_barrier_plus_the_lowest_site's_formation_energy_eV": {"r²SCAN": 0.89, "HSE06": 1.2, "DD-PBE0": 1.75, "HISS": 1.67, "HSE06, relaxed": 1.23}, "level_(+1/−1)_between_the_lowest_forms,_with_H⁻_alone_at_−1,_from_the_conduction_edge_eV": {"r²SCAN": 0.53, "HSE06": 0.36, "DD-PBE0": -0.16, "HISS": 0.03, "HSE06, relaxed": 0.33}, "that_level_with_the_lower_of_H⁻_and_a_hydroxyl_beside_two_trapped_electrons_eV": {"r²SCAN": 0.51, "HSE06": 0.32, "DD-PBE0": -0.16, "HISS": 0.03, "HSE06, relaxed": 0.3}, "methods_agree_on_that_one's_sign": false, "diffusivity": {"100 °C": {"log10_of_D_in_cm²/s": {"r²SCAN": -21.6, "HSE06": -22.4, "DD-PBE0": -22.9, "HISS": -23.5, "HSE06, relaxed": -22.4}, "range_in_decades": 2.0, "log10_of_D_at_the_edge": {"r²SCAN": -21.6, "HSE06": -22.4, "DD-PBE0": -28.6, "HISS": -24.3, "HSE06, relaxed": -22.4}, "proton's_over_deuteron's_in_r²SCAN": 1.7}, "200 °C": {"log10_of_D_in_cm²/s": {"r²SCAN": -17.2, "HSE06": -17.9, "DD-PBE0": -18.3, "HISS": -18.8, "HSE06, relaxed": -17.9}, "range_in_decades": 1.6, "log10_of_D_at_the_edge": {"r²SCAN": -17.2, "HSE06": -17.9, "DD-PBE0": -22.8, "HISS": -19.5, "HSE06, relaxed": -17.9}, "proton's_over_deuteron's_in_r²SCAN": 1.6}, "300 °C": {"log10_of_D_in_cm²/s": {"r²SCAN": -14.4, "HSE06": -14.9, "DD-PBE0": -15.3, "HISS": -15.7, "HSE06, relaxed": -14.9}, "range_in_decades": 1.3, "log10_of_D_at_the_edge": {"r²SCAN": -14.4, "HSE06": -14.9, "HSE06, relaxed": -14.9}, "proton's_over_deuteron's_in_r²SCAN": 1.5}, "400 °C": {"log10_of_D_in_cm²/s": {"r²SCAN": -12.4, "HSE06": -12.9, "DD-PBE0": -13.2, "HISS": -13.5, "HSE06, relaxed": -12.8}, "range_in_decades": 1.1, "log10_of_D_at_the_edge": {"r²SCAN": -12.4, "HSE06": -12.9, "DD-PBE0": -16.4, "HISS": -14.0, "HSE06, relaxed": -12.8}, "proton's_over_deuteron's_in_r²SCAN": 1.4}}, "Arrhenius_fit_of_D": {"activation_energy_eV": {"r²SCAN": 1.52, "HSE06": 1.58, "DD-PBE0": 1.62, "HISS": 1.67, "HSE06, relaxed": 1.58}, "log10_of_D0_in_cm²/s": {"r²SCAN": -1.0, "HSE06": -1.0, "DD-PBE0": -1.0, "HISS": -1.0, "HSE06, relaxed": -1.0}}, "notes": ["The defect was undone at 73 minima of charge +1, and the film gained under 0.05 eV at each.", "At 2 of the converged sites and tops the run in relaxed HSE06 failed or moved away, so the HSE06 single point stands in, plus the others' mean change on relaxing."], "run_times": ["rough r²SCAN relaxations of a search, in our DFT code, 21 runs (174 atoms): 26 to 268 s each on 8 vCPUs (AMD EPYC, Intel Xeon).", "rough r²SCAN searches for saddles, from guesses or nudged elastic bands, with their descents, in our DFT code, 120 runs (175 atoms): 17 to 110 s each on one H200.", "rough r²SCAN relaxations of a search, in our DFT code, 58 runs (174 atoms): 7 to 20 s each on one H200.", "rough r²SCAN nudged elastic bands with twice the images, and their saddles and descents, in our DFT code (175 atoms): 91 s on one H200.", "rough r²SCAN searches for saddles, from guesses or nudged elastic bands, with their descents, in our DFT code, 3 runs (175 atoms): 387 to 973 s each on 8 vCPUs (Intel Xeon).", "r²SCAN relaxation and single point, in our DFT code, 5 runs (175 atoms): 11 to 16 s each on one H200.", "single points in HSE06, DD-PBE0, HISS, with the search for lower states, in our DFT code, 14 runs (175 atoms): 35 to 53 s each on one H200.", "HSE06 relaxation and single point, in our DFT code, 5 runs (175 atoms): 19 to 26 s each on one H200.", "the whole cell's rough r²SCAN force constants, by finite differences, in our DFT code, 14 runs (175 atoms): 109 to 127 s each on one H200.", "r²SCAN saddle search and single point, in our DFT code, 9 runs (175 atoms): 12 to 14 s each on one H200.", "HSE06 saddle search and single point, in our DFT code, 9 runs (175 atoms): 22 to 27 s each on one H200.", "the molecule H₂ in each method, in our DFT code (2 atoms): 41 s on one H200.", "r²SCAN saddle search and single point, in our DFT code, 5 runs (175 atoms): 163 to 359 s each on 8 vCPUs (AMD EPYC, Intel Xeon).", "single points in HSE06, DD-PBE0, HISS, with the search for lower states, in our DFT code, 5 runs (175 atoms): 38 to 50 s each on one H100.", "HSE06 saddle search and single point, in our DFT code, 4 runs (175 atoms): 28 to 36 s each on one H100.", "the whole cell's rough r²SCAN force constants, by finite differences, in our DFT code, 5 runs (175 atoms): 137 to 150 s each on one H100."]}